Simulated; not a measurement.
{"formula": "Sc2TiCo5B2", "space_group": "P4/mbm", "property": "orbital make-up of the electronic states", "method": {"name": "r²SCAN, with Löwdin's projections of the states", "program": "our DFT code", "known_error": "In our tests on 61 crystals, our DFT code and VASP agreed within 0.05 eV on a centre and 1 point on a share nine times in ten, but another choice of orbitals often changes a share by 10 to 60% of itself, and typically moves a centre by 0.1 eV, or by 0.3 for an early metal's d and 0.7 for a metal's p."}, "notes": ["Our DFT code projects the states on free atoms' orbitals, made orthogonal by Löwdin's method, and our own script averages over energy, so counts and shares are approximate.", "The remaining notes are on the crystal's structure and ground state.", "r²SCAN puts the magnetic metals Cr, Fe and Co too low in energy beside many of their compounds, so one that has been made can seem unstable, most of all where that element is among its competing phases.", "r²SCAN can give a metal moments that are too large, or that the real one lacks, and can choose the wrong order."], "values": {"filled_shells": null, "shares_at_the_fermi_level_percent": null}, "structure": {"cell": {"a": 8.77, "c": 2.964}, "sites": [["Sc", "4g", 0.1756, 0.6756, 0], ["Ti", "2a", 0, 0, 0], ["Co", "2c", 0, 0.5, 0.5], ["Co", "8j", 0.069, 0.2234, 0.5], ["B", "4g", 0.3804, 0.8804, 0]], "relaxed_in": "r²SCAN", "starting_structure": "a calculated one from the Alexandria database"}, "ground_state": {"method": "r²SCAN", "program": "our DFT code", "energy_above_hull_meV_per_atom": 28, "magnetic_order": "ferrimagnetic", "kind_of_order_is_decided_in_this_method": false}, "notes_on_the_results": {"notes": ["A run for this analysis departs from the ground state's: a moment differs by 0.50 μB. So one of the two isn't converged, or they are in different states. For that reason its figures, which follow, don't count as the crystal's values. Filled states per atom, of the shells that this analysis covers, with their centre, and in brackets their mean energies around the 10% and the 90% mark: Sc 3d, 1.9 electrons at −2.46 eV (−5.64 to −0.76); Ti 3d, 2.9 electrons at −2.19 eV (−3.74 to −0.88); Co 3d, 7.9 electrons at −2.17 eV (−4.02 to −1.01); B 2p, 2.8 electrons at −4.11 eV (−6.17 to −1.39). Energies are from the Fermi level, and states are counted down to −12 eV, or −17 for Sc 3d, Ti 3d and B 2p. A shell may have gaps between its marks, and a little weight in a distant band can pull either one far out. The d shell of Sc is wide enough to take in part of its neighbours' states, so its count can be too high.", "A run for this analysis departs from the ground state's: a moment differs by 0.50 μB. So one of the two isn't converged, or they are in different states. For that reason its figures, which follow, don't count as the crystal's values. States at the Fermi level, per eV and per atom of each element: Sc 3d 0.128, Ti 3d 0.189, Co 3d 0.234 and B 2p 0.103. So the states there are 12% Sc 3d, 9% Ti 3d, 54% Co 3d, 10% B 2p and 16% in other orbitals. The d shell of Sc is wide enough to take in part of its neighbours' states, so its share can be too high. All the states, of both spins, per eV and atom: 0.216 at the Fermi level. Below it they average 0.247 over 0.3 eV and 0.996 over 1.5 eV, and above it 0.235 and 0.694. Within 1.5 eV of the Fermi level, and averaged over about 0.1 eV, that density is highest (2.10) at −1.35 eV, and stays above half of that from −2.63 to −0.88 eV, which reaches beyond those 1.5 eV. It is lowest (0.21) at +0.05 eV."]}, "run_times": {"this_property": ["Our DFT code, r²SCAN single point with density of states, 2 runs (20 atoms, 1,408-point k-mesh for the density of states, spin-polarised): 6.8 min (192 k-points) and 18 min (648 k-points) on 16 vCPUs (AMD EPYC)."]}}